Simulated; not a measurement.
{"formula": "Sr2FeAs2O6", "space_group": "C2/m", "property": "relaxed structure and formation energy", "method": {"name": "r²SCAN+U (U = 2.5 eV on Fe)", "program": "dft", "known_error": "On oxides and halides with a U in our tests, it missed measured formation enthalpies by 0.03 eV per atom and volumes by 1% on average. Its competing phases and elements may have used any of our builds. Put on one zero, their energies agreed within 0.13 meV per atom in nine of ten, but about one magnetic run in fifty ended in another state."}, "notes": ["A learned potential took the relaxation's first steps, and DFT finished it. No distortion of lower symmetry was looked for, except any that an order of spins or orbitals brings, so the crystal may be unstable against one.", "The hull is built from a list of measured and predicted phases of these elements, in the same method. Most of those were relaxed by a learned potential and then loosely by DFT, which in a few left the potential's cell as it was.", "The energies of the metals with a U, and of O₂, F₂ and Cl₂, each have a shift that is fitted to measured formation enthalpies.", "A label such as O1 counts that element's sites, in the structure's order.", "The formation energy is relative to fcc Sr (ferromagnetic in r²SCAN, unlike the real metal; the moments lower that metal by about 8 meV per Sr atom), Fe's fitted energy, black As (not its usual form) and O₂'s fitted energy.", "Our list of phases has no other structure of this formula, so none was compared.", "In our tests on oxides, the gap in r²SCAN with a U missed measured ones by 0.5 eV on average, and was about as often too wide as too narrow.", "r²SCAN+U can choose the wrong magnetic order, or give one to a crystal that really has none."], "caution": "Some of these results are doubtful; see the notes after them.", "structure": {"cell": {"a": 8.45, "b": 5.856, "c": 6.767, "beta": 110.25}, "sites": [["Sr", "4i", 0.207, 0, 0.6463], ["Fe", "2a", 0, 0, 0], ["As", "4i", 0.396, 0, 0.2651], ["O", "4i", 0.2458, 0, 0.0159], ["O", "8j", 0.0302, 0.2603, 0.271]], "relaxed_in": "r²SCAN+U (U = 2.5 eV on Fe)", "before_relaxation": {"source": "a calculated one from the Alexandria database", "space_group": "C2/m", "cell": {"a": 8.606, "b": 5.943, "c": 6.866, "beta": 110.99}, "sites": [["Sr", "4i", 0.2086, 0, 0.6515], ["Fe", "2a", 0, 0, 0], ["As", "4i", 0.3992, 0, 0.2682], ["O", "4i", 0.2451, 0, 0.0175], ["O", "8j", 0.0337, 0.2591, 0.273]]}}, "values": {"formation_energy_eV_per_atom": -2.076, "energy_above_hull_meV_per_atom": 157, "band_gap_eV": 2.79, "gap_is_direct": false, "least_direct_gap_eV": 2.82, "density_g_per_cm3": 5.04, "volume_Å3_per_atom": 14.28, "magnetic_order": "ferromagnetic", "kind_of_order_is_decided_in_this_method": false, "net_moment_μB_per_formula_unit": 4.0, "dimensions_of_bonding": 3, "is_polar": false, "nearest_neighbours_Å": {"As–O": 1.72, "Fe–O": 2.04, "Sr–O": 2.41}, "neighbours": {"Sr": "7 O at 2.41 to 2.89 Å and 3 As (2 at 3.17 and 1 at 3.20 Å) [1 more As at 3.47 Å]", "Fe": "6 O (2 at 2.04 and 4 at 2.33 Å, the nearest two 180° apart) [FeO₆ octahedron, uneven bonds, angles 82 to 98°]", "As": "3 O (1 at 1.72 and 2 at 1.80 Å) and 3 Sr (2 at 3.17 and 1 at 3.20 Å)", "O1": "1 As at 1.72 Å, 1 Fe at 2.04 Å (As–O–Fe 116°) and 1 Sr at 2.41 Å", "O2": "1 As at 1.80 Å, 1 Fe at 2.33 Å and 3 Sr (1 at 2.52, 1 at 2.73 and 1 at 2.89 Å)"}, "shortest_distances_of_other_pairs_Å": {"Sr–Sr": 3.37, "Sr–Fe": 3.42}, "lowest_mixture_of_other_formulas": [{"formula": "Sr3(AsO4)2", "space_group": "R-3m", "share_of_atoms": 0.613, "formation_energy_eV_per_atom": -2.61, "structure_is_from": "the Materials Project"}, {"formula": "Sr2Fe2O5", "space_group": "Ima2", "share_of_atoms": 0.182, "formation_energy_eV_per_atom": -2.415}, {"formula": "Fe3O4", "space_group": "Imma", "share_of_atoms": 0.118, "formation_energy_eV_per_atom": -1.65, "structure_is_from": "the Materials Project"}, {"formula": "As", "share_of_atoms": 0.087}], "energy_above_that_mixture_meV_per_atom": 157}, "notes_on_the_results": {"notes": ["Another state ties with parallel spins, which are shown by convention.", "Through its 7 O, Sr shares faces with 1 Sr and 1 Fe, edges with 2 Sr, 1 Fe and 1 As, and corners with 4 Sr, 2 Fe and 5 As. Through its 6 O, Fe shares faces with 2 Sr, edges with 2 Sr, and corners with 4 Sr and 6 As. Through its 3 O, As shares an edge with 1 Sr, and corners with 5 Sr and 3 Fe.", "The magnetic order is undecided, since the lowest states are too close to rank with confidence.", "The gap depends on the order: in r²SCAN+U and on the same k-points, another state, with opposed spins and no net moment, has a gap that is 0.14 eV wider.", "Occupations of the d shells' natural orbitals, out of 1 for each spin, with U = 2.5 eV on Fe: Fe, majority 1.00 × 3, 0.99 × 2 and minority 0.99, 0.13, 0.06, 0.04, 0.03.", "The electrons with a U may settle in several states, and this is the lowest that a search found in this cell.", "The band gap is indirect, from a point near k = (0.02, 0.42, 0.49) to the zone-boundary point k = (0.5, 0.5, 0). Both edges of the gap belong to the minority spin. The least direct gap within one spin lies at the zone-boundary point k = (0.5, 0.5, 0). Here k is in the reciprocal axes of the conventional cell."]}, "run_times": {"relaxation_and_ground_state": ["The learned potential PET-OMat, first guess at the structure, which DFT may not use (11 atoms): 8 s on 4 vCPUs (AMD EPYC).", "r²SCAN+U single point, 15 runs: from 8 s (11 atoms, 75 k-points, light settings) to 26 s (22 atoms, 32 k-points, spin-polarised, light settings) on 4 vCPUs (AMD EPYC), summing to 4.3 min.", "r²SCAN+U single point, 5 runs (spin-polarised): from 9 s (22 atoms, 36 k-points, light settings) to 28 s (22 atoms, 162 k-points) on 16 vCPUs, summing to 76 s.", "r²SCAN+U search for the lowest filling of the orbitals, 2 runs (11 atoms, 18 k-points, spin-polarised, light settings): 13 to 21 s each on 4 vCPUs (AMD EPYC).", "r²SCAN+U relaxation (11 atoms, 75 k-points, spin-polarised, 7 steps): 14 s on 16 vCPUs (AMD EPYC).", "r²SCAN+U single point with band energies, 2 runs (11 atoms, 324 k-points, spin-polarised): 13 s (bands at 22 k-points) and 18 s (bands at 118 k-points) on 16 vCPUs (AMD EPYC).", "Together these used 52 vCPU-minutes."]}}